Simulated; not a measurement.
{"formula": "Ag3Sc3TiSe8", "space_group": "R-3m", "property": "electronic permittivity and Born charges", "method": {"name": "HSE06 perturbation theory, with the ions held, on the structure from r²SCAN", "program": "dft", "known_error": "In our tests of HSE06 on 19 crystals without moments, the electronic permittivity was typically 2% from the measured one, and at worst 35% too low."}, "notes": ["The indices and the reflectance, at normal incidence, hold well below the gap and above the vibrations, and the polarisability is by Clausius and Mossotti's relation. A single permittivity is a mean over directions, and the single index and the reflectance follow from the mean electronic permittivity. The principal indices are listed lowest first, and the birefringence is their spread.", "Tensors have x along a and y in the plane of a and b, and a Born tensor is that of the atom at its site's listed position, with a row for each direction of the field. An element's sites are numbered in the structure's order.", "The structure's stability wasn't tested in HSE06.", "The remaining notes are on the crystal's structure and ground state.", "r²SCAN puts Cu's and Ag's filled d levels too high, so such a compound's gap is typically 0.6 to 1.1 eV too narrow, and can close."], "caution": "Some of these results are doubtful; see the notes after them.", "structure": {"cell": {"a": 7.702, "c": 20.103}, "sites": [["Ag", "9d", 0.5, 0, 0.5], ["Sc", "9e", 0.5, 0, 0], ["Ti", "3a", 0, 0, 0], ["Se", "6c", 0, 0, 0.2562], ["Se", "18h", 0.1603, 0.8397, 0.074]], "relaxed_in": "r²SCAN", "starting_structure": "a calculated one from the Alexandria database"}, "values": {"electronic_permittivity": 8.72, "refractive_index": 2.95, "principal_refractive_indices": [2.744, 3.053, 3.053], "birefringence": 0.309, "reflectance_below_the_gap": 0.244, "electronic_polarisability_Å3_per_formula_unit": 59.2, "electronic_permittivity_tensor": [[9.32, 0, 0], [0, 9.32, 0], [0, 0, 7.53]], "born_charges_e": [{"site": "Ag", "mean": 1.58, "tensor": [[1.09, 0, 0], [0, 1.6, -0.15], [0, -0.15, 2.04]]}, {"site": "Sc", "mean": 3.74, "tensor": [[5.64, 0, 0], [0, 3.71, 0.77], [0, 0.66, 1.86]]}, {"site": "Ti", "mean": 5.08, "tensor": [[6.03, 0, 0], [0, 6.03, 0], [0, 0, 3.16]]}, {"site": "Se1", "mean": -2.62, "tensor": [[-2.88, 0, 0], [0, -2.88, 0], [0, 0, -2.11]]}, {"site": "Se2", "mean": -2.63, "tensor": [[-3.22, 0.29, 0.07], [0.29, -2.89, -0.04], [-0.01, 0.01, -1.78]]}]}, "ground_state": {"method": "r²SCAN", "program": "dft", "energy_above_hull_meV_per_atom": 48, "magnetic_order": "none"}, "notes_on_the_results": {"notes": ["The DFT code puts the error of ε∞ from its k-points at 0.16, or 1.8% of its mean, which is within the 5% that we allow.", "Where the gap without exact exchange is narrow or closed, as it is here, HSE06's electronic permittivity can be far off."]}, "run_times": {"this_property": ["HSE06 single point (15 atoms, 3×3×3 k-mesh): 51 s on 16 vCPUs (Intel Xeon).", "HSE06 DFPT permittivity and Born charges with their ground state (15 atoms, 3×3×3 k-mesh, 6×6×6 k-mesh for the field's response in a reduced basis, 2×2×2 k-mesh for the exact exchange in that response): 48 min on 32 vCPUs (Intel Xeon).", "Together these used 26 vCPU-hours."]}}